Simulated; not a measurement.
{"formula": "BiCdS2Br", "space_group": "C2/m", "property": "point defect", "of": {"defect": "Tb on Cd's site", "site": ["Cd", "2c", 0, 0, 0.5]}, "method": {"name": "r²SCAN supercell at one k-point, searched from several starting structures in PBEsol, corrected for its size, and set against HSE06's band edges, with the 4f electrons of Tb held in the core, as many as Tb³⁺ has", "program": "VASP 6.6.1, with our DFT code for the band edges and the permittivity, and pydefect 0.10.1 for the correction", "known_error": "This sort of defect wasn't checked systematically, but donors' levels deeper than 0.1 eV were 0.4 eV from measured ones on average, and anion vacancies' 0.6 eV; any level at which the 4f shell of Tb gains or loses an electron is missing, and so is any charge that needs one; formation energies were 0.5 eV off for Schottky and Frenkel pairs, nearly all in halides, and a like calculation of neutral oxygen vacancies was 0.8 eV off."}, "notes": ["Charges from +1 to −1 were calculated, in a supercell of 50 atoms whose images lie 9.7 Å apart. There, at one mean-value k-point, away from Γ, VASP relaxed eleven defect structures with PBEsol, and then, with r²SCAN, the best at each charge that the defect held. A relaxation stops, often at its first step in the second functional, once it is predicted to gain under 4 meV more in the first or 8 meV in the second, and that gain is counted. One that runs out of steps may have up to 50 meV left. The size correction (after Kumagai and Oba) uses a static permittivity of 15 to 53 by axis. Of two sites it is on the one that is lowest at a charge of +1, by 0.20 eV in PBEsol. Its other charges were started only there, and on another site its levels may differ.", "Only the nearest neighbours are listed, so longer bonds may be left out. In such a compound of Bi, HSE06's gap may be too wide as well as too narrow, and the levels' depths err with it. The edges' error also passes into the formation energies of charged states, and of those with a shallow or localised carrier.", "The remaining notes are on the crystal's structure and ground state.", "Without spin–orbit coupling, the gap in r²SCAN of a compound of Pb, Bi or Po can be far wider than the real one, as it is in PbTe and Bi₂Te₃.", "With spin–orbit coupling a gap in r²SCAN is usually too narrow, so it needn't be nearer the real one than the gap without."], "caution": "Some of these results are doubtful; see the notes after them.", "structure": {"cell": {"a": 13.073, "b": 4.03, "c": 9.656, "beta": 91.58}, "sites": [["Bi", "4i", 0.283, 0, 0.1941], ["Cd", "2a", 0, 0, 0], ["Cd", "2c", 0, 0, 0.5], ["S", "4i", 0.0812, 0, 0.7564], ["S", "4i", 0.3563, 0, 0.9464], ["Br", "4i", 0.3625, 0, 0.57]], "relaxed_in": "r²SCAN", "starting_structure": "a measured one from the Crystallography Open Database"}, "values": {"host_band_gap_eV": 2.58, "stable_charges": [1, 0], "further_charges_may_be_stable": true, "transition_levels": [{"charges": "+1/0", "above_valence_band_eV": 2.57, "below_conduction_band_eV": 0.01, "kind": "shallow donor"}], "formation_energy_with_fermi_level_at_valence_band_top_eV": {"+1": -1.6, "0": 0.98}, "formation_energy_with_fermi_level_in_mid_gap_eV": -0.31, "growth_for_these_energies": {"favours_the_defect": "most", "chemical_potentials_from_elements_at_0_K_eV": {"Tb": -4.99, "Cd": -0.91}, "in_equilibrium_with": ["elemental Bi", "solid Bi₂S₃ from the Materials Project", "solid TbSBr (structure by analogy)"]}}, "ground_state": {"method": "r²SCAN", "program": "our DFT code", "energy_above_hull_meV_per_atom": 0, "magnetic_order": "none"}, "notes_on_the_results": {"notes": ["Aligned by the mean electrostatic potential, HSE06's valence-band top lies 0.36 eV below r²SCAN's, and its conduction-band bottom 0.09 eV above r²SCAN's, whose gap is 2.13 eV with the supercell's settings. These values leave out spin–orbit coupling, which narrows the ground state's gap by 0.43 eV. Unless it is said below, a deep level stays put while those edges move, so its depth changes by that edge's shift.", "The level (+1/0) is shallow: no deeper state of its electron was found by a search that began in PBEsol, and a hydrogen-like model with a calculated band mass of 0.41 free-electron masses binds it by under 0.01 eV.", "At a charge of +1, it has 2 S at 2.73 Å and 4 Br at 2.80 Å, where Cd had 2 S at 2.67 Å and 4 Br at 2.80 Å.", "The 4f electrons of Tb are held in the core, so any band edge, level or trapping that they would bring is left out. At a charge of −1 the extra electrons spread widely from each of the search's usual starting structures that settled in PBEsol, whose conduction band lies too low. So four distorted starting structures were relaxed again at a k-point where that band lies 0.29 eV higher. None gave a settled structure with those electrons localised in the gap. A DX centre isn't ruled out.", "Br₂ is taken as no richer than at 1000 K and 1 bar, and all else is at 0 K. With the Fermi level less than 1.60 eV above the valence-band top its energy is below zero, so it would form until it had pushed the Fermi level back."]}, "run_times": {"this_property": ["Our DFT code, r²SCAN single point, 2 runs (10 atoms): 8 s (40 k-points) and 15 s (162 k-points) on 4 vCPUs (AMD EPYC).", "Our DFT code, HSE06 single point with band energies (10 atoms, 48 k-points, bands at 1 k-point): 42 s on 16 vCPUs (AMD EPYC).", "Our DFT code, r²SCAN single point with band energies (10 atoms, 96 k-points, bands at 4 k-points): 19 s on 4 vCPUs (Intel Xeon).", "Our DFT code, r²SCAN DFPT Γ-point phonons, permittivity and Born charges with their ground state (10 atoms, 60 k-points, further k-points of its own for the field's response): 53 s on 16 vCPUs (AMD EPYC).", "pydefect, finite-size charge corrections, 10 runs: 2 to 3 s each on 4 vCPUs, summing to 22 s.", "Its runs, timed or not, include those on the perfect crystal, and any on an element, but not those behind its hull of competing phases."]}}